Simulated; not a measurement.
{"material": "amorphous W₇₂Mo₁₇B₁₁", "family": "amorphous metals", "design": {"base": "W", "second": "Mo", "second_percent": 17, "third": "B", "third_percent": 11, "fourth": null, "fourth_percent": 0}, "nominal_atomic_percent": {"B": 11.0, "Mo": 17.0, "W": 72.0}, "method": "One cell of this glass, which learned potentials quenched from the melt and DFT then relaxed. One cell's values scatter about the glass's. So fast a quench leaves more disorder than a real glass has, and the composition may really crystallise or unmix. VASP then calculated the cells in r²SCAN at one k-point, without spin. A cell counts as relaxed if no force is over 0.15 eV/Å. For the moduli, our DFT code relaxed the atoms of this cell further, to a tolerance of 0.01 eV/Å, in r²SCAN at one k-point, at VASP's volume and with spin treated as in VASP. Atoms moved by up to 0.65 Å, so the moduli are of a slightly different structure from the other values'. Our DFT code then relaxed the atoms again under each of six strains, at ±1%. A cell gives no moduli if an atom then moves by over 0.15 Å. One k-point is coarse for a metal, so a finer mesh could move the moduli either way. The moduli are Voigt's averages, an upper bound. Neighbours are counted within the mean of their solid-angle shells (but within 0.4 Å of the sum of their covalent radii for a pair of B or P with B, Si, P or Ge), and their means are over the atoms. The mean bond length averages each kind of bond's median. The formation energy is from the elements' crystals and molecules, whose runs had their own cutoff and k-meshes, with no correction.", "check_against_measurements": {"summary": "Against measurements on amorphous metals, this method's mean error, and its root-mean-square error in a change, were: density 3% high and 9% (31 cases); Young's modulus 9% low and 17% (58 cases, and 2 with no value). Over amorphous materials of all sorts, they were 1% high and 2% for 50 bond lengths, and 1% high and 13% for 53 coordination numbers. No formation energy or thermal conductivity was compared. Magnetisations were compared almost only for alloys rich in Fe, Co and Ni. The spins start parallel, so a dilute alloy can keep a moment here and really be no ferromagnet, as Co₄₅Y₅₅ did, with 0.12 T. Moduli for which DFT relaxed the atoms under strain, as here, weren't compared with measurements. In those that were, a learned potential proposed how the atoms shift, which relaxes them less fully, and so gives stiffer values. So this record's method is probably further below measured moduli, on average, than that comparison shows.", "properties": {"density": {"bar": "missed, with an error in a change of 9%, against a bar of 5.5% and 80% for predicting no change", "least_change_taken_as_resolved": "10%"}, "Young's modulus": {"bar": "unchecked", "least_change_taken_as_resolved": "22%"}}}, "atoms_in_the_cell": {"B": 12, "Mo": 17, "W": 73}, "density_g_per_cm3": 16.29, "youngs_modulus_gpa": 193.684, "mean_coordination": 12.549, "mean_bond_length_angstrom": 2.811, "formation_energy_ev_per_atom": 0.292, "bulk_modulus_gpa": 277.877, "shear_modulus_gpa": 69.981, "failures": [], "structure_from_the_learned_potential": {"cubic_cell_side_angstrom": 11.586, "positions_angstrom": {"B": [[9.532, 5.092, 10.644], [0.712, 9.378, 4.859], [1.621, 6.549, 10.722], [7.034, 1.726, 10.166], [0.441, 0.419, 3.136], [2.599, 3.667, 4.479], [6.538, 10.845, 5.254], [8.855, 6.031, 4.547], [10.498, 5.382, 0.506], [0.244, 4.186, 8.242], [7.03, 11.215, 6.858], [9.627, 0.035, 5.058]], "Mo": [[3.02, 5.204, 6.058], [2.936, 3.841, 2.201], [3.899, 8.66, 2.264], [11.038, 6.788, 10.368], [2.632, 2.114, 6.291], [1.173, 7.961, 3.065], [9.188, 0.263, 7.337], [3.415, 7.71, 7.29], [9.62, 2.261, 5.792], [1.803, 1.406, 1.578], [8.344, 11.35, 10.38], [6.309, 10.731, 8.948], [7.629, 4.155, 5.725], [10.433, 1.4, 0.382], [0.158, 3.589, 1.472], [5.259, 3.236, 9.914], [7.578, 8.749, 11.088]], "W": [[2.328, 11.003, 10.659], [9.576, 4.539, 8.278], [10.398, 5.619, 6.027], [6.148, 8.386, 4.041], [3.513, 6.566, 0.807], [5.354, 0.194, 11.068], [7.954, 7.058, 6.408], [2.358, 3.34, 8.595], [6.382, 10.307, 1.547], [3.419, 8.072, 4.773], [0.33, 0.519, 5.409], [1.639, 8.663, 0.166], [4.821, 9.044, 11.22], [6.231, 1.579, 5.127], [2.539, 10.19, 6.08], [10.271, 9.149, 10.379], [0.962, 6.025, 1.161], [4.248, 6.045, 3.33], [3.834, 9.973, 8.684], [11.372, 2.076, 8.001], [2.838, 4.603, 10.882], [9.126, 10.646, 1.203], [5.927, 7.76, 8.674], [11.118, 9.978, 6.736], [9.987, 1.343, 3.006], [5.757, 6.071, 10.705], [5.674, 9.18, 6.514], [3.379, 7.403, 9.827], [5.307, 1.529, 2.283], [0.641, 3.827, 6.13], [7.608, 4.028, 10.483], [7.726, 11.463, 3.474], [1.065, 1.743, 10.563], [4.707, 0.201, 6.655], [1.083, 7.524, 6.126], [3.596, 11.108, 1.374], [5.489, 6.17, 5.904], [3.654, 2.192, 0.001], [3.226, 1.291, 3.985], [10.379, 7.63, 7.738], [1.991, 10.457, 3.354], [1.064, 5.44, 3.917], [1.17, 8.955, 8.75], [6.079, 7.34, 1.528], [5.717, 4.289, 1.239], [4.195, 5.36, 8.452], [10.595, 10.253, 3.561], [7.177, 1.934, 7.935], [9.028, 3.791, 1.21], [9.33, 2.154, 9.841], [10.598, 8.297, 1.295], [7.558, 1.538, 0.793], [9.94, 3.976, 3.931], [8.385, 8.427, 2.735], [5.008, 3.289, 7.035], [8.405, 9.358, 8.226], [10.95, 11.385, 9.398], [8.403, 6.78, 9.45], [0.333, 10.851, 1.07], [4.956, 3.721, 4.267], [0.748, 2.584, 3.841], [1.701, 0.185, 8.018], [10.201, 6.096, 2.666], [4.75, 10.702, 3.989], [0.028, 4.115, 10.414], [1.307, 6.02, 8.447], [10.468, 7.895, 4.666], [6.806, 5.013, 8.121], [8.449, 9.685, 5.533], [7.53, 2.778, 3.282], [8.338, 6.331, 0.595], [3.946, 1.209, 8.967], [7.184, 5.554, 3.247]]}}, "structure_relaxed_by_dft": {"cubic_cell_side_angstrom": 11.567, "positions_angstrom": {"B": [[9.573, 4.977, 10.61], [0.65, 9.396, 4.882], [1.557, 6.301, 10.645], [7.111, 1.733, 10.182], [0.402, 0.446, 3.137], [2.614, 3.723, 4.432], [6.508, 10.862, 5.262], [8.771, 6.087, 4.502], [10.492, 5.395, 0.52], [0.253, 4.225, 8.198], [7.008, 11.284, 6.863], [9.6, 0.064, 5.063]], "Mo": [[3.017, 5.229, 6.039], [2.939, 3.838, 2.141], [3.801, 8.613, 2.251], [11.006, 6.775, 10.354], [2.637, 2.149, 6.249], [1.05, 8.053, 3.055], [9.203, 0.317, 7.33], [3.428, 7.712, 7.254], [9.614, 2.308, 5.751], [1.739, 1.366, 1.557], [8.41, 11.397, 10.262], [6.294, 10.614, 8.947], [7.618, 4.145, 5.715], [10.419, 1.402, 0.442], [0.118, 3.589, 1.499], [5.31, 3.128, 9.907], [7.578, 8.745, 11.035]], "W": [[2.297, 10.934, 10.666], [9.604, 4.368, 8.223], [10.266, 5.641, 6.067], [6.062, 8.316, 4.014], [3.551, 6.508, 0.781], [5.404, 0.187, 11.005], [7.877, 7.095, 6.418], [2.379, 3.352, 8.515], [6.306, 10.236, 1.623], [3.44, 8.06, 4.748], [0.276, 0.571, 5.421], [1.651, 8.58, 0.075], [4.829, 9.047, 11.19], [6.222, 1.565, 5.18], [2.525, 10.165, 6.065], [10.332, 9.156, 10.241], [0.999, 6.015, 1.179], [4.2, 5.973, 3.295], [3.809, 9.953, 8.671], [11.417, 2.088, 7.981], [2.985, 4.541, 10.86], [9.055, 10.65, 1.134], [5.929, 7.758, 8.688], [11.051, 9.971, 6.726], [9.926, 1.372, 3.004], [5.761, 6.059, 10.676], [5.772, 9.134, 6.51], [3.328, 7.349, 9.814], [5.315, 1.467, 2.3], [0.592, 3.865, 6.089], [7.571, 4.032, 10.517], [7.698, 11.452, 3.461], [1.094, 1.787, 10.567], [4.693, 0.169, 6.701], [1.07, 7.503, 6.094], [3.564, 11.044, 1.378], [5.451, 6.117, 5.883], [3.716, 2.12, 0.115], [3.224, 1.3, 3.959], [10.376, 7.625, 7.774], [1.971, 10.471, 3.414], [1.059, 5.494, 3.931], [1.186, 8.946, 8.707], [6.071, 7.345, 1.52], [5.718, 4.27, 1.252], [4.216, 5.344, 8.424], [10.527, 10.255, 3.574], [7.156, 1.876, 7.961], [8.994, 3.817, 1.327], [9.414, 2.264, 9.904], [10.583, 8.332, 1.217], [7.543, 1.541, 0.821], [9.936, 4.019, 3.952], [8.36, 8.434, 2.712], [5.012, 3.262, 7.056], [8.388, 9.297, 8.201], [10.996, 11.433, 9.391], [8.403, 6.672, 9.397], [0.349, 10.728, 1.128], [4.953, 3.674, 4.259], [0.772, 2.593, 3.814], [1.701, 0.169, 7.983], [10.182, 6.135, 2.669], [4.721, 10.67, 4.014], [0.176, 4.211, 10.373], [1.332, 6.068, 8.399], [10.397, 7.886, 4.698], [6.825, 4.959, 8.087], [8.416, 9.747, 5.516], [7.489, 2.768, 3.298], [8.332, 6.331, 0.539], [3.864, 1.217, 9.005], [7.155, 5.543, 3.185]]}}, "run_times": ["tight r²SCAN relaxation in our DFT code, 5 runs (98 to 102 atoms): 34 to 121 s each on 16 vCPUs (AMD EPYC, Intel Xeon).", "r²SCAN relaxations in our DFT code at a strain of each sign, 14 runs (98 to 102 atoms): 66 to 226 s each on 16 vCPUs (AMD EPYC, Intel Xeon)."]}